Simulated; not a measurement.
{"formula": "Ta3B2As", "space_group": "P6_3/mmc", "property": "relaxed structure and formation energy", "method": {"name": "r²SCAN", "program": "dft", "known_error": "On alloys and other crystals with few anions or none in our tests, it missed measured formation enthalpies by 0.05 eV per atom and volumes by 1.5% on average. Its competing phases and elements may have used any of our builds. Put on one zero, their energies agreed within 0.13 meV per atom in nine of ten, but about one magnetic run in fifty ended in another state."}, "notes": ["A learned potential took the relaxation's first steps, and DFT finished it. No distortion of lower symmetry was looked for, except any that an order of spins or orbitals brings, so the crystal may be unstable against one.", "The values with spin–orbit coupling rest on a further run, with no atom moved. All the others leave it out.", "The hull is built from a list of measured and predicted phases of these elements, in the same method. Most of those were relaxed by a learned potential and then loosely by DFT, which in a few left the potential's cell as it was.", "In our tests the cohesive energies of 22 transition metals missed by 0.4 eV per atom on average, and a compound carries its elements' errors in proportion.", "The states at the Fermi level are averaged over about 0.1 eV.", "A label such as Ta1 counts that element's sites, in the structure's order.", "Our list of phases has no other structure of this formula, so none was compared."], "values": {"formation_energy_eV_per_atom": -0.739, "energy_above_hull_meV_per_atom": 66, "cohesive_energy_eV_per_atom": 7.26, "band_gap_eV": 0.0, "states_at_fermi_level_per_eV_per_atom": 0.19, "unenhanced_sommerfeld_coefficient_mJ_per_K2_per_mol_of_atoms": 0.44, "density_g_per_cm3": 12.82, "volume_Å3_per_atom": 13.8, "magnetic_order": "none", "formation_energy_with_spin_orbit_eV_per_atom": -0.742, "band_gap_with_spin_orbit_eV": 0.0, "states_at_fermi_level_with_spin_orbit_per_eV_per_atom": 0.18, "dimensions_of_bonding": 3, "is_polar": false, "nearest_neighbours_Å": {"Ta–B": 2.25, "Ta–As": 2.65}, "neighbours": {"Ta1": "6 B at 2.33 Å and 12 Ta (6 at 3.13 and 6 at 3.34 Å) [TaB₆ octahedron]", "Ta2": "3 B at 2.25 Å, 3 As at 2.65 Å and 10 Ta (3 at 3.13, 6 at 3.34 and 1 at 3.63 Å) [TaB₃As₃ octahedron, angles 78 to 96°]", "B": "6 Ta (3 at 2.25 and 3 at 2.33 Å)", "As": "6 Ta at 2.65 Å"}, "lowest_mixture_of_other_formulas": [{"formula": "Ta2BAs", "space_group": "P6_3/mmc", "share_of_atoms": 0.667, "formation_energy_eV_per_atom": -0.766, "structure_is_from": "OQMD"}, {"formula": "TaB", "space_group": "Cmcm", "share_of_atoms": 0.333, "formation_energy_eV_per_atom": -0.884, "structure_is_from": "the Materials Project"}], "energy_above_that_mixture_meV_per_atom": 66}, "structure": {"cell": {"a": 3.344, "c": 17.102}, "sites": [["Ta", "2a", 0, 0, 0], ["Ta", "4f", "1/3", "2/3", 0.144], ["B", "4f", "1/3", "2/3", 0.5762], ["As", "2b", 0, 0, 0.25]], "relaxed_in": "r²SCAN", "before_relaxation": {"source": "a calculated one from the Open Quantum Materials Database", "space_group": "P6_3/mmc", "cell": {"a": 3.351, "c": 17.242}, "sites": [["Ta", "2a", 0, 0, 0], ["Ta", "4f", "1/3", "2/3", 0.1436], ["B", "4f", "1/3", "2/3", 0.5759], ["As", "2b", 0, 0, 0.25]]}}, "notes_on_the_results": {"notes": ["Through its 3 As, Ta2 shares a face with 1 Ta, and corners with 12 Ta (Ta–As–Ta 78 to 137°). That count leaves out B.", "The formation energy is relative to bcc Ta, α-rhombohedral B and black As (not its usual form).", "No lower state came from starting with parallel spins.", "It has no gap, as the valence and conduction bands overlap, by at least 0.60 eV.", "With spin–orbit coupling it has no gap, as the valence and conduction bands overlap by at least 0.28 eV. Without it there is none, as they overlap by at least 0.60 eV. The two overlaps come from different k-points, so a change in them needn't all be the coupling's."]}, "run_times": {"relaxation_and_ground_state": ["The learned potential PET-MAD, first guess at the structure, which DFT may not use (12 atoms): 13 s on 4 vCPUs (AMD EPYC).", "r²SCAN single point, 5 runs (12 atoms): from 10 s (242 k-points, light settings) to 17 s (242 k-points, spin-polarised, light settings) on 4 vCPUs (AMD EPYC), summing to 63 s.", "r²SCAN relaxation (12 atoms, 363 k-points, 5 steps): 6 s on 16 vCPUs (AMD EPYC).", "r²SCAN single point with band energies, 2 runs (12 atoms, 432 k-points): 9 s (bands at 138 k-points) and 30 s (bands at 365 k-points) on 16 vCPUs.", "r²SCAN single point with band energies, 2 runs (12 atoms, 432 k-points): 13 s (bands at 32 k-points) and 16 s (bands at 28 k-points) on 4 vCPUs (AMD EPYC).", "r²SCAN single point with density of states (12 atoms, 162 k-points, 1,296-point k-mesh for the density of states): 22 s on 4 vCPUs (AMD EPYC).", "r²SCAN+SOC single point with density of states (12 atoms, 162 k-points, 1,296-point k-mesh for the density of states): 20 s on 16 vCPUs (AMD EPYC).", "r²SCAN+SOC single point with band energies (12 atoms, 162 k-points, bands at 10 k-points): 12 s on 16 vCPUs (AMD EPYC).", "Together these used 29 vCPU-minutes."]}}